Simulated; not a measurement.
{"formula": "KY2MnO5", "space_group": "Immm", "property": "relaxed structure and formation energy", "method": {"name": "r²SCAN+U (U = 1.7 eV on Mn)", "program": "dft", "known_error": "On oxides and halides with a U in our tests, it missed measured formation enthalpies by 0.03 eV per atom and volumes by 1% on average. Its competing phases and elements may have used any of our builds. Put on one zero, their energies agreed within 0.13 meV per atom in nine of ten, but about one magnetic run in fifty ended in another state."}, "notes": ["A learned potential took the relaxation's first steps, and DFT finished it. No distortion of lower symmetry was looked for, except any that an order of spins or orbitals brings, so the crystal may be unstable against one.", "The hull is built from a list of measured and predicted phases of these elements, in the same method. Most of those were relaxed by a learned potential and then loosely by DFT, which in a few left the potential's cell as it was.", "The energies of the metals with a U, and of O₂, F₂ and Cl₂, each have a shift that is fitted to measured formation enthalpies.", "A label such as O1 counts that element's sites, in the structure's order.", "The formation energy is relative to bcc K, hcp Y (ferromagnetic in r²SCAN, unlike the real metal; the moments lower that metal by about 40 meV per Y atom), Mn's fitted energy and O₂'s fitted energy.", "Our list of phases has no other structure of this formula, so none was compared.", "Its gap is called direct or indirect in the zone of the magnetic cell, which is twice as large as the crystal's primitive cell and folds its bands.", "In our tests on oxides, the gap in r²SCAN with a U missed measured ones by 0.5 eV on average, and was about as often too wide as too narrow.", "r²SCAN+U can choose the wrong magnetic order, or give one to a crystal that really has none."], "caution": "Some of these results are doubtful; see the notes after them.", "structure": {"cell": {"a": 3.678, "b": 5.832, "c": 11.294}, "sites": [["K", "2a", 0, 0, 0], ["Y", "4j", 0.5, 0, 0.2871], ["Mn", "2c", 0.5, 0.5, 0], ["O", "2d", 0.5, 0, 0.5], ["O", "8l", 0, 0.2276, 0.351]], "relaxed_in": "r²SCAN+U (U = 1.7 eV on Mn)", "before_relaxation": {"source": "a calculated one, made by putting other elements into a structure from the Materials Project or the Crystallography Open Database and relaxing it with the learned potential PET-OMat", "space_group": "Immm", "cell": {"a": 3.767, "b": 5.866, "c": 11.329}, "sites": [["K", "2a", 0, 0, 0], ["Y", "4j", 0.5, 0, 0.2874], ["Mn", "2c", 0.5, 0.5, 0], ["O", "2d", 0.5, 0, 0.5], ["O", "8l", 0, 0.2272, 0.3494]]}}, "values": {"formation_energy_eV_per_atom": -3.042, "energy_above_hull_meV_per_atom": 32, "band_gap_eV": 0.87, "gap_is_direct": false, "least_direct_gap_eV": 1.07, "density_g_per_cm3": 4.82, "volume_Å3_per_atom": 13.46, "magnetic_order": "antiferromagnetic", "kind_of_order_is_decided_in_this_method": true, "net_moment_μB_per_formula_unit": 0.0, "dimensions_of_bonding": 3, "is_polar": false, "nearest_neighbours_Å": {"Mn–O": 1.84, "Y–O": 2.23, "K–O": 2.92}, "neighbours": {"K": "10 O (2 at 2.92 and 8 at 2.96 Å)", "Y": "7 O (2 at 2.23, 4 at 2.38 and 1 at 2.40 Å)", "Mn": "6 O (2 at 1.84 and 4 at 2.14 Å, the nearest two 180° apart) [MnO₆ octahedron, uneven bonds, angles 77 to 103°]", "O1": "2 Mn at 1.84 Å (180° apart), 2 Y at 2.40 Å and 2 K at 2.92 Å", "O2": "1 Mn at 2.14 Å, 3 Y (1 at 2.23 and 2 at 2.38 Å) and 2 K at 2.96 Å"}, "shortest_distances_of_other_pairs_Å": {"Y–Mn": 3.03, "K–Mn": 3.45, "Y–Y": 3.55, "K–K": 3.68, "Mn–Mn": 3.68, "K–Y": 3.73}, "lowest_mixture_of_other_formulas": [{"formula": "Y2O3", "space_group": "Ia-3", "share_of_atoms": 0.556, "formation_energy_eV_per_atom": -3.96, "structure_is_from": "the Materials Project"}, {"formula": "KMnO2", "space_group": "P2_1/m", "share_of_atoms": 0.444, "formation_energy_eV_per_atom": -1.967, "structure_is_from": "the Materials Project"}], "energy_above_that_mixture_meV_per_atom": 32}, "notes_on_the_results": {"notes": ["Through its 7 O, Y shares faces with 2 Mn, edges with 6 Y, and corners with 1 Y and 2 Mn. Through its 6 O, Mn shares faces with 4 Y, and corners with 4 Y and 2 Mn (Mn–O–Mn 180°). That count leaves out K.", "Occupations of the d shells' natural orbitals, out of 1 for each spin, with U = 1.7 eV on Mn: Mn, majority 0.99 × 4, 0.42 and minority 0.24, 0.16, 0.11 × 2, 0.05.", "The electrons with a U may settle in several states, and this is the lowest that a search found in this cell."]}, "run_times": {"relaxation_and_ground_state": ["r²SCAN+U single point, 3 runs (9 atoms, spin-polarised): from 7 s (72 k-points) to 56 s (784 k-points) on 4 vCPUs, summing to 72 s.", "r²SCAN+U search for the lowest filling of the orbitals, 2 runs (spin-polarised, light settings): 4 s (9 atoms, 32 k-points) and 18 s (18 atoms, 18 k-points) on 4 vCPUs.", "r²SCAN+U relaxation, 2 runs (9 atoms, spin-polarised): 34 s (320 k-points, 6 steps) and 76 s (784 k-points, 8 steps) on 4 vCPUs (Intel Xeon 6975P-C).", "r²SCAN+U single point, 8 runs (spin-polarised): from 11 s (18 atoms, 150 k-points, light settings) to 90 s (36 atoms, 96 k-points, light settings) on 16 vCPUs, summing to 4.7 min.", "r²SCAN+U single point, 9 runs (spin-polarised, light settings): from 15 s to 28 s (both of those: 18 atoms, 3×3×3 k-mesh) on 4 vCPUs (Intel Xeon), summing to 3.5 min.", "r²SCAN+U relaxation (18 atoms, 84 k-points, spin-polarised, 6 steps): 28 s on 16 vCPUs (Intel Xeon).", "r²SCAN+U single point with band energies, 2 runs (18 atoms, 180 k-points, spin-polarised): 12 s (bands at 10 k-points) and 35 s (bands at 150 k-points) on 16 vCPUs.", "Together these used 2.0 vCPU-hours."]}}